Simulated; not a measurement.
{"pair": "P–Ba", "atomic_numbers": [15, 56], "series": ["Short-range repulsion between P and another atom", "Short-range repulsion between Ba and another atom"], "about": "The energy of two neutral atoms as they're pushed together, over that of the separate atoms in the same method. It sets how an ion scatters and slows in plasma etching, sputtering and implantation. Each value is that of the lowest electronic state found with the nuclei at rest. A real collision can be too fast to stay in that state, and can eject electrons, and in a solid the neighbours change the last few eV.", "method": "All-electron calculations in PySCF, spin-unrestricted, with scalar relativity (spin-free X2C), Gaussian nuclei, density fitting and no spin–orbit coupling. The basis is Dyall's uncontracted all-electron triple-zeta one, to which we added even-tempered diffuse functions, and d and f functions in its gaps. It has no counterpoise correction. Of the functionals, r²SCAN is the main one, and only ωB97M-V has a term for dispersion.", "search": "At each distance r²SCAN searched the spins and the numbers of filled σ, π, δ and φ orbitals, in the like double-zeta basis, with real orbitals and the symmetry C2v. It moved one electron at a time, tried the neighbouring distances' configurations and orbitals, and tried opposite spins on the two atoms. The other methods ranked up to twelve of its configurations within 2 eV of its lowest, in that basis. Its own lowest few and each of theirs were then run in the triple-zeta basis, where each method gives its lowest. They all start from r²SCAN's orbitals, so they can miss a state that it puts higher or lacks, as where Hartree–Fock would part the two spins further, or slide into another of the same symmetry. No solution's stability was tested, so one may be a saddle point, and too high. For each free atom, up to eight within 2 eV were run in every method. A d-block atom was also run from every high-spin filling of its s and d orbitals, and of their hybrids. Under about 100 eV, Hartree–Fock then made a like search of its own for the pair, and gives the lower of its two results. MP2 and CCSD(T) weren't run on that search's states.", "correlated_methods": "CCSD(T) is unrestricted MP2 in the triple-zeta basis, plus the difference between CCSD(T) and MP2 in the double-zeta one, without its highest empty orbitals. For the pair it's the lowest over the configurations that are lowest in r²SCAN, ωB97M-V or MP2. A run with an amplitude over 0.6 has broken down, and isn't counted, for the pair or for an atom. CCSD(T) also needs the same Hartree–Fock determinant in both bases. So under 100 eV it isn't given where a jump in the difference between their MP2 correlation energies suggests otherwise, as at about 0.2% of points. MP2 and CCSD(T) correlate the outer 15 of the 71 electrons, and are given only at distances where a gap still lies between those and the rest. In MP2 tests of four heavy pairs that freeze shallow shells, that raised the repulsion by up to 4% at 20 to 110 eV, and by up to 16% at a few eV.", "formulas": "ZBL, Kr–C and Molière aren't calculations of this pair. They're the general screened Coulomb formulas that simulators of sputtering and implantation use, with the last two on Firsov's screening length, as in SDTrimSP's manual (Mutzke et al., report IPP 2019-02).", "numerical_checks": "A sample of 89 pairs was searched again, about twice as widely. Atoms with open d shells are the hardest to search, and there is one such atom in 39 of those pairs, and two in 14. Of the sample's 1845 distances, the second search was over 0.05 eV lower at 5 (at worst by 0.08 eV, for Mg–La at 2.2 Å, or 4% of its energy of 2.11 eV), and the first at 4 (at worst by 0.12 eV, for Br–Zr at 2 Å, or 7.1% of its energy of -1.67 eV). At 24 test geometries of 12 pairs, a much finer grid, exact integrals on the same density, and dropping fewer nearly dependent functions each moved r²SCAN's repulsion by at most 0.004 eV, and at most 0.7%.", "lab_check": "This sort of pair hasn't been checked against measurements, which we have only for pairs of noble gases. Pairs of noble gases missed our check against 26 curves of 14 pairs, which were fitted to the scattering of fast beams between 1954 and 1974, and mostly come from one review (Leonas, Sov. Phys. Usp. 15, 266 (1973)). At the middles of those curves, from 0.4 to 78 eV, r²SCAN's closest approach is off by a mean 5.4% (the mark was 5%, the signed mean is +3.7% and the worst 13%), CCSD(T)'s by 5.4% and the ZBL formula's by 9.7%. In its changes between pairs, of a mean 0.61 Å, r²SCAN is off by 21% (the mark was a third), with the right sign in 219 of the 222 over 0.1 Å.", "doubts": ["Some of these results are doubtful; see the notes after them."], "free_atoms_in_r²SCAN": {"P": {"spin": 3, "highest_filled_level_eV": -6.68}, "Ba": {"spin": 0, "highest_filled_level_eV": -3.21}}, "energies_eV": [{"distance_Å": 0.25, "r²SCAN": 8702.7, "LDA": 8682.6, "PBE0": 8700.3, "ωB97M-V": 8705.2, "Hartree–Fock": 8720.3, "ZBL": 8848.5, "Kr–C": 8576.7, "Molière": 8589.5}, {"distance_Å": 0.3, "r²SCAN": 5787.2, "LDA": 5769.8, "PBE0": 5785.9, "ωB97M-V": 5790.4, "Hartree–Fock": 5806.4, "MP2": 5803.3, "CCSD(T)": 5803.9, "ZBL": 5743.0, "Kr–C": 5593.9, "Molière": 5803.4}, {"distance_Å": 0.35, "r²SCAN": 3919.2, "LDA": 3904.0, "PBE0": 3917.5, "ωB97M-V": 3921.2, "Hartree–Fock": 3935.0, "MP2": 3930.6, "CCSD(T)": 3931.5, "ZBL": 3890.3, "Kr–C": 3799.5, "Molière": 4103.3}, {"distance_Å": 0.4, "r²SCAN": 2741.8, "LDA": 2728.6, "PBE0": 2740.9, "ωB97M-V": 2744.0, "Hartree–Fock": 2758.0, "ZBL": 2724.8, "Kr–C": 2662.0, "Molière": 2995.5}, {"distance_Å": 0.45, "r²SCAN": 1989.2, "LDA": 1977.5, "PBE0": 1988.8, "ωB97M-V": 1991.5, "Hartree–Fock": 2005.4, "ZBL": 1960.4, "Kr–C": 1912.0, "Molière": 2237.7}, {"distance_Å": 0.5, "r²SCAN": 1490.2, "LDA": 1479.7, "PBE0": 1490.0, "ωB97M-V": 1492.4, "Hartree–Fock": 1506.4, "ZBL": 1441.9, "Kr–C": 1401.9, "Molière": 1700.2}, {"distance_Å": 0.6, "r²SCAN": 880.6, "LDA": 871.7, "PBE0": 880.7, "ωB97M-V": 882.2, "Hartree–Fock": 895.0, "MP2": 890.7, "CCSD(T)": 891.5, "ZBL": 821.4, "Kr–C": 792.3, "Molière": 1017.5}, {"distance_Å": 0.7, "r²SCAN": 531.8, "LDA": 525.6, "PBE0": 532.3, "ωB97M-V": 533.6, "Hartree–Fock": 543.8, "MP2": 539.6, "CCSD(T)": 540.2, "ZBL": 493.0, "Kr–C": 471.6, "Molière": 629.3}, {"distance_Å": 0.8, "r²SCAN": 339.3, "LDA": 334.7, "PBE0": 340.1, "ωB97M-V": 341.1, "Hartree–Fock": 349.5, "MP2": 345.7, "CCSD(T)": 346.1, "ZBL": 307.6, "Kr–C": 291.8, "Molière": 398.0}, {"distance_Å": 0.9, "r²SCAN": 229.9, "LDA": 226.5, "PBE0": 230.7, "ωB97M-V": 231.6, "Hartree–Fock": 238.4, "MP2": 235.2, "CCSD(T)": 235.5, "ZBL": 197.8, "Kr–C": 186.0, "Molière": 255.9}, {"distance_Å": 1.0, "r²SCAN": 160.5, "LDA": 157.3, "PBE0": 160.8, "ωB97M-V": 161.5, "Hartree–Fock": 167.5, "MP2": 164.1, "CCSD(T)": 164.2, "ZBL": 130.3, "Kr–C": 121.2, "Molière": 166.6}, {"distance_Å": 1.1, "r²SCAN": 110.7, "LDA": 108.0, "PBE0": 111.0, "ωB97M-V": 111.6, "Hartree–Fock": 117.1, "MP2": 113.8, "CCSD(T)": 114.0, "ZBL": 87.66, "Kr–C": 80.36, "Molière": 109.6}, {"distance_Å": 1.2, "r²SCAN": 75.68, "LDA": 73.38, "PBE0": 75.88, "ωB97M-V": 76.44, "Hartree–Fock": 81.29, "MP2": 78.24, "CCSD(T)": 78.51, "ZBL": 60.07, "Kr–C": 53.99, "Molière": 72.69}, {"distance_Å": 1.3, "r²SCAN": 50.99, "LDA": 48.89, "PBE0": 51.1, "ωB97M-V": 51.57, "Hartree–Fock": 55.56, "MP2": 52.95, "CCSD(T)": 53.19, "ZBL": 41.86, "Kr–C": 36.65, "Molière": 48.55}, {"distance_Å": 1.4, "r²SCAN": 33.52, "LDA": 31.75, "PBE0": 33.63, "ωB97M-V": 34.05, "Hartree–Fock": 37.66, "MP2": 35.2, "CCSD(T)": 35.44, "ZBL": 29.61, "Kr–C": 25.09, "Molière": 32.62}, {"distance_Å": 1.5, "r²SCAN": 21.69, "LDA": 20.21, "PBE0": 21.83, "ωB97M-V": 22.2, "Hartree–Fock": 25.54, "MP2": 23.18, "CCSD(T)": 23.42, "ZBL": 21.24, "Kr–C": 17.29, "Molière": 22.03}, {"distance_Å": 1.6, "r²SCAN": 13.78, "LDA": 12.53, "PBE0": 13.93, "ωB97M-V": 14.25, "Hartree–Fock": 17.44, "MP2": 15.12, "CCSD(T)": 15.38, "ZBL": 15.43, "Kr–C": 11.98, "Molière": 14.95}, {"distance_Å": 1.8, "r²SCAN": 4.656, "LDA": 3.885, "PBE0": 4.922, "ωB97M-V": 5.213, "Hartree–Fock": 8.092, "MP2": 5.87, "CCSD(T)": 6.126, "ZBL": 8.435, "Kr–C": 5.832, "Molière": 6.956}, {"distance_Å": 2.0, "r²SCAN": 0.351, "LDA": -0.214, "PBE0": 0.664, "ωB97M-V": 1.012, "Hartree–Fock": 3.591, "MP2": 1.526, "CCSD(T)": 1.742, "ZBL": 4.794, "Kr–C": 2.878, "Molière": 3.278}, {"distance_Å": 2.2, "r²SCAN": -1.608, "LDA": -2.054, "PBE0": -1.286, "ωB97M-V": -0.933, "Hartree–Fock": 1.351, "MP2": -0.493, "CCSD(T)": -0.335, "ZBL": 2.812, "Kr–C": 1.436, "Molière": 1.56}, {"distance_Å": 2.4, "r²SCAN": -2.344, "LDA": -2.704, "PBE0": -2.015, "ωB97M-V": -1.692, "Hartree–Fock": 0.35, "MP2": -1.276, "CCSD(T)": -1.179, "ZBL": 1.692, "Kr–C": 0.722, "Molière": 0.749}], "closest_approach": {"about": "The turning point of a head-on collision with that energy in the centre-of-mass frame, by interpolating each method's energies.", "values": [{"energy_eV": 1, "distance_Å": {"r²SCAN": 1.957, "LDA": 1.922, "PBE0": 1.977, "ωB97M-V": 2.001, "Hartree–Fock": 2.251, "MP2": 2.039, "CCSD(T)": 2.055, "ZBL": 2.615, "Kr–C": 2.305, "Molière": 2.321}, "formulas'_errors_in_%_of_r²SCAN's_distance": {"ZBL": 33.6, "Kr–C": 17.8, "Molière": 18.6}, "of_the_methods_but_Hartree–Fock": {"spread_in_%_of_r²SCAN's_distance": 6.7, "against_ZBL": "all stop the atoms closer together"}}, {"energy_eV": 3, "distance_Å": {"r²SCAN": 1.86, "LDA": 1.832, "PBE0": 1.872, "ωB97M-V": 1.886, "Hartree–Fock": 2.04, "MP2": 1.914, "CCSD(T)": 1.926, "ZBL": 2.175, "Kr–C": 1.988, "Molière": 2.024}, "formulas'_errors_in_%_of_r²SCAN's_distance": {"ZBL": 16.9, "Kr–C": 6.9, "Molière": 8.8}, "of_the_methods_but_Hartree–Fock": {"spread_in_%_of_r²SCAN's_distance": 5.0, "against_ZBL": "all stop the atoms closer together"}}, {"energy_eV": 10, "distance_Å": {"r²SCAN": 1.665, "LDA": 1.644, "PBE0": 1.669, "ωB97M-V": 1.675, "Hartree–Fock": 1.746, "MP2": 1.692, "CCSD(T)": 1.697, "ZBL": 1.742, "Kr–C": 1.65, "Molière": 1.705}, "formulas'_errors_in_%_of_r²SCAN's_distance": {"ZBL": 4.6, "Kr–C": -0.9, "Molière": 2.4}, "of_the_methods_but_Hartree–Fock": {"spread_in_%_of_r²SCAN's_distance": 3.2, "against_ZBL": "all stop the atoms closer together"}}, {"energy_eV": 30, "distance_Å": {"r²SCAN": 1.426, "LDA": 1.413, "PBE0": 1.427, "ωB97M-V": 1.43, "Hartree–Fock": 1.458, "MP2": 1.439, "CCSD(T)": 1.44, "ZBL": 1.396, "Kr–C": 1.353, "Molière": 1.421}, "formulas'_errors_in_%_of_r²SCAN's_distance": {"ZBL": -2.1, "Kr–C": -5.1, "Molière": -0.3}, "of_the_methods_but_Hartree–Fock": {"spread_in_%_of_r²SCAN's_distance": 1.9, "against_ZBL": "all stop the atoms farther apart"}}, {"energy_eV": 100, "distance_Å": {"r²SCAN": 1.127, "LDA": 1.12, "PBE0": 1.128, "ωB97M-V": 1.129, "Hartree–Fock": 1.144, "MP2": 1.135, "CCSD(T)": 1.136, "ZBL": 1.066, "Kr–C": 1.046, "Molière": 1.122}, "formulas'_errors_in_%_of_r²SCAN's_distance": {"ZBL": -5.4, "Kr–C": -7.2, "Molière": -0.4}, "of_the_methods_but_Hartree–Fock": {"spread_in_%_of_r²SCAN's_distance": 1.4, "against_ZBL": "all stop the atoms farther apart"}}, {"energy_eV": 300, "distance_Å": {"r²SCAN": 0.83, "LDA": 0.827, "PBE0": 0.831, "ωB97M-V": 0.832, "Hartree–Fock": 0.839, "MP2": 0.836, "CCSD(T)": 0.836, "ZBL": 0.806, "Kr–C": 0.794, "Molière": 0.864}, "formulas'_errors_in_%_of_r²SCAN's_distance": {"ZBL": -3.0, "Kr–C": -4.4, "Molière": 4.0}, "of_the_methods_but_Hartree–Fock": {"spread_in_%_of_r²SCAN's_distance": 1.1, "against_ZBL": "all stop the atoms farther apart"}}, {"energy_eV": 1000, "distance_Å": {"r²SCAN": 0.575, "LDA": 0.573, "PBE0": 0.575, "ωB97M-V": 0.575, "Hartree–Fock": 0.578, "ZBL": 0.564, "Kr–C": 0.558, "Molière": 0.604}, "formulas'_errors_in_%_of_r²SCAN's_distance": {"ZBL": -2.0, "Kr–C": -3.0, "Molière": 4.9}, "of_the_methods_but_Hartree–Fock": {"spread_in_%_of_r²SCAN's_distance": 0.4, "against_ZBL": "all stop the atoms farther apart"}}, {"energy_eV": 3000, "distance_Å": {"r²SCAN": 0.3869, "LDA": 0.3863, "PBE0": 0.3868, "ωB97M-V": 0.387, "Hartree–Fock": 0.3877, "ZBL": 0.3861, "Kr–C": 0.3828, "Molière": 0.3998}, "formulas'_errors_in_%_of_r²SCAN's_distance": {"ZBL": -0.2, "Kr–C": -1.1, "Molière": 3.3}, "of_the_methods_but_Hartree–Fock": {"spread_in_%_of_r²SCAN's_distance": 0.2, "against_ZBL": "all stop the atoms farther apart"}}]}, "momentum_transfer_cross_section": {"about": "The classical scattering integral of 1 − cos θ over the impact area, at that energy in the centre-of-mass frame, by our own quadrature. A calculated curve counts only where it's positive, so the pair's attraction is left out. The nuclear stopping is the energy that the moving atom loses to one at rest, integrated over the impact area, and so is that area times half its loss in a head-on collision. It's for the elements' mean masses, and leaves out electronic stopping.", "values": [{"energy_eV": 100, "area_Å²": {"r²SCAN": 4.71, "LDA": 4.64, "PBE0": 4.71, "ωB97M-V": 4.72, "Hartree–Fock": 4.83, "MP2": 4.77, "CCSD(T)": 4.77, "ZBL": 4.21, "Kr–C": 4.04, "Molière": 4.58}, "formulas'_errors_in_%_of_r²SCAN's_area": {"ZBL": -10.5, "Kr–C": -14.2, "Molière": -2.7}, "nuclear_stopping": {"P on Ba": {"energy_in_the_laboratory_eV": 123, "eV_Å²": {"r²SCAN": 173.0, "ZBL": 155.0}}, "Ba on P": {"energy_in_the_laboratory_eV": 543, "eV_Å²": {"r²SCAN": 768.0, "ZBL": 687.0}}}}, {"energy_eV": 300, "area_Å²": {"r²SCAN": 2.74, "LDA": 2.72, "PBE0": 2.75, "ωB97M-V": 2.75, "Hartree–Fock": 2.8, "MP2": 2.78, "CCSD(T)": 2.78, "ZBL": 2.48, "Kr–C": 2.4, "Molière": 2.82}, "formulas'_errors_in_%_of_r²SCAN's_area": {"ZBL": -9.8, "Kr–C": -12.4, "Molière": 2.7}, "nuclear_stopping": {"P on Ba": {"energy_in_the_laboratory_eV": 368, "eV_Å²": {"r²SCAN": 303.0, "ZBL": 273.0}}, "Ba on P": {"energy_in_the_laboratory_eV": 1630, "eV_Å²": {"r²SCAN": 1340.0, "ZBL": 1210.0}}}}, {"energy_eV": 1000, "area_Å²": {"r²SCAN": 1.33, "LDA": 1.32, "PBE0": 1.33, "ωB97M-V": 1.33, "Hartree–Fock": 1.35, "ZBL": 1.27, "Kr–C": 1.24, "Molière": 1.47}, "formulas'_errors_in_%_of_r²SCAN's_area": {"ZBL": -5.0, "Kr–C": -7.1, "Molière": 10.0}, "nuclear_stopping": {"P on Ba": {"energy_in_the_laboratory_eV": 1226, "eV_Å²": {"r²SCAN": 490.0, "ZBL": 466.0}}, "Ba on P": {"energy_in_the_laboratory_eV": 5434, "eV_Å²": {"r²SCAN": 2170.0, "ZBL": 2070.0}}}}, {"energy_eV": 3000, "area_Å²": {"r²SCAN": 0.634, "LDA": 0.631, "PBE0": 0.634, "ωB97M-V": 0.634, "Hartree–Fock": 0.638, "ZBL": 0.623, "Kr–C": 0.612, "Molière": 0.695}, "formulas'_errors_in_%_of_r²SCAN's_area": {"ZBL": -1.7, "Kr–C": -3.5, "Molière": 9.6}, "nuclear_stopping": {"P on Ba": {"energy_in_the_laboratory_eV": 3677, "eV_Å²": {"r²SCAN": 700.0, "ZBL": 688.0}}, "Ba on P": {"energy_in_the_laboratory_eV": 16301, "eV_Å²": {"r²SCAN": 3100.0, "ZBL": 3050.0}}}}]}, "electronic_states": {"about": "In r²SCAN. The screening is the energy as a share of the bare nuclei's repulsion. The spin is the excess of electrons with one spin over those with the other, or 2S. Where S² is well over S(S + 1), the determinant mixes several spin states, and its spin needn't be the true ground state's. Other methods' spins are given where their lowest configuration's differs. A dipole is positive if the second atom's end is. The next configuration's energy is over the lowest's, and is given only where one that was run lies within 1 eV. It has to differ in its numbers of σ, π, δ or φ electrons, or of doubly filled orbitals.", "values": [{"distance_Å": 0.25, "screening": 0.18, "electrons": "27 σ, 30 π, 12 δ, 2 φ", "S²": 4.75, "highest_filled_level_eV": -3.76, "dipole_D": 0.41, "spin_in_other_methods": {"LDA": 5, "PBE0": 5, "ωB97M-V": 5, "Hartree–Fock": 5}, "next_configuration_eV": 0.66, "starts_tried": 26}, {"distance_Å": 0.3, "screening": 0.144, "electrons": "27 σ, 30 π, 12 δ, 2 φ", "S²": 4.75, "highest_filled_level_eV": -2.9, "dipole_D": 0.62, "spin_in_other_methods": {"Hartree–Fock": 1}, "next_configuration_eV": 0.94, "starts_tried": 22}, {"distance_Å": 0.35, "screening": 0.113, "electrons": "28 σ, 31 π, 12 δ", "spin": 1, "S²": 0.76, "highest_filled_level_eV": -2.62, "dipole_D": -4.65, "next_configuration_eV": 0.14, "starts_tried": 20}, {"distance_Å": 0.4, "screening": 0.0907, "electrons": "28 σ, 31 π, 12 δ", "spin": 1, "S²": 0.76, "highest_filled_level_eV": -2.76, "dipole_D": -4.43, "next_configuration_eV": 0.42, "starts_tried": 18}, {"distance_Å": 0.45, "screening": 0.074, "electrons": "29 σ, 30 π, 12 δ", "S²": 3.76, "highest_filled_level_eV": -2.99, "dipole_D": -2.44, "spin_in_other_methods": {"LDA": 1}, "next_configuration_eV": 0.08, "starts_tried": 19}, {"distance_Å": 0.5, "screening": 0.0616, "electrons": "29 σ, 30 π, 12 δ", "S²": 3.76, "highest_filled_level_eV": -4.04, "dipole_D": -2.37, "starts_tried": 14}, {"distance_Å": 0.6, "screening": 0.0437, "electrons": "30 σ, 29 π, 12 δ", "spin": 1, "S²": 0.76, "highest_filled_level_eV": -3.21, "dipole_D": 2.47, "next_configuration_eV": 0.34, "starts_tried": 17}, {"distance_Å": 0.7, "screening": 0.0308, "electrons": "30 σ, 30 π, 11 δ", "S²": 3.76, "highest_filled_level_eV": -4.15, "dipole_D": 2.86, "next_configuration_eV": 0.72, "starts_tried": 20}, {"distance_Å": 0.8, "screening": 0.0224, "electrons": "30 σ, 30 π, 11 δ", "S²": 3.76, "highest_filled_level_eV": -4.02, "dipole_D": 4.22, "starts_tried": 18}, {"distance_Å": 0.9, "screening": 0.0171, "electrons": "30 σ, 30 π, 11 δ", "S²": 3.76, "highest_filled_level_eV": -3.22, "dipole_D": 4.59, "next_configuration_eV": 0.77, "starts_tried": 22}, {"distance_Å": 1.0, "screening": 0.0133, "electrons": "30 σ, 31 π, 10 δ", "S²": 3.76, "highest_filled_level_eV": -3.47, "dipole_D": 3.44, "spin_in_other_methods": {"LDA": 1, "PBE0": 1, "ωB97M-V": 1, "Hartree–Fock": 1, "MP2": 1, "CCSD(T)": 1}, "next_configuration_eV": 0.01, "starts_tried": 17}, {"distance_Å": 1.1, "screening": 0.0101, "electrons": "30 σ, 32 π, 9 δ", "spin": 1, "S²": 0.75, "highest_filled_level_eV": -2.78, "dipole_D": 2.6, "starts_tried": 15}, {"distance_Å": 1.2, "screening": 0.00751, "electrons": "30 σ, 32 π, 9 δ", "spin": 1, "S²": 0.75, "highest_filled_level_eV": -2.07, "dipole_D": 2.63, "next_configuration_eV": 0.73, "starts_tried": 9}, {"distance_Å": 1.3, "screening": 0.00548, "electrons": "30 σ, 32 π, 9 δ", "spin": 1, "S²": 0.75, "highest_filled_level_eV": -1.69, "dipole_D": 2.87, "next_configuration_eV": 0.03, "starts_tried": 8}, {"distance_Å": 1.4, "screening": 0.00388, "electrons": "31 σ, 32 π, 8 δ", "spin": 1, "S²": 0.75, "highest_filled_level_eV": -2.54, "dipole_D": 1.96, "next_configuration_eV": 0.44, "starts_tried": 8}, {"distance_Å": 1.5, "screening": 0.00269, "electrons": "31 σ, 32 π, 8 δ", "spin": 1, "S²": 0.75, "highest_filled_level_eV": -2.53, "dipole_D": 2.82, "next_configuration_eV": 0.77, "starts_tried": 8}, {"distance_Å": 1.6, "screening": 0.00182, "electrons": "31 σ, 32 π, 8 δ", "spin": 1, "S²": 0.75, "highest_filled_level_eV": -2.48, "dipole_D": 3.63, "starts_tried": 8}, {"distance_Å": 1.8, "screening": 0.000693, "electrons": "31 σ, 32 π, 8 δ", "spin": 1, "S²": 0.75, "highest_filled_level_eV": -2.66, "dipole_D": 3.19, "starts_tried": 10}, {"distance_Å": 2.0, "screening": 5.8e-05, "electrons": "31 σ, 32 π, 8 δ", "spin": 1, "S²": 0.76, "highest_filled_level_eV": -3.29, "dipole_D": 5.28, "starts_tried": 11}, {"distance_Å": 2.2, "screening": -0.000293, "electrons": "31 σ, 32 π, 8 δ", "spin": 1, "S²": 0.76, "highest_filled_level_eV": -3.78, "dipole_D": 7.26, "starts_tried": 14}, {"distance_Å": 2.4, "screening": -0.000465, "electrons": "31 σ, 32 π, 8 δ", "spin": 1, "S²": 0.76, "highest_filled_level_eV": -3.46, "dipole_D": 8.98, "next_configuration_eV": 0.5, "starts_tried": 14}]}, "convergence_with_the_basis": [{"distance_Å": 0.4, "r²SCAN_eV": {"double_zeta": 2773.2, "triple_zeta": 2741.8, "quadruple_zeta": 2732.6}, "triple_over_quadruple_in_%": 0.3}, {"distance_Å": 0.8, "r²SCAN_eV": {"double_zeta": 346.4, "triple_zeta": 339.3, "quadruple_zeta": 338.4}, "triple_over_quadruple_in_%": 0.2}, {"distance_Å": 1.4, "r²SCAN_eV": {"double_zeta": 34.03, "triple_zeta": 33.52, "quadruple_zeta": 33.43}, "triple_over_quadruple_in_%": 0.3}, {"distance_Å": 1.8, "r²SCAN_eV": {"double_zeta": 4.994, "triple_zeta": 4.656, "quadruple_zeta": 4.619}, "triple_over_quadruple_in_%": 0.8}], "against_VASP": {"about": "How close VASP's PAW files can come. These are other runs than those above: r²SCAN without spin and with Fermi smearing of 0.3 eV, for the pair and its atoms, so that both codes treat spin and occupations alike. The values are free energies. VASP had its PBE-made files, a cubic box of 11 Å and the stated cutoff. Its error is against PySCF with all electrons, and includes those of its frozen cores, its overlapping spheres, its cutoff and its box, and that of PySCF's basis. The box's reached 3.5% in tests with Cs, at 3 eV. VASP's error is given as a percentage only where the all-electron repulsion is over 3 eV. A null is a run that didn't converge or finish, as VASP's may not where its spheres overlap far.", "values": [{"distance_Å": 0.9, "all_electrons_eV": 229.2, "VASP_eV": {"P and Ba_sv at 400 eV": 217.1, "P_h and Ba_sv_GW at 900 eV": 210.0}, "error_in_%": {"P and Ba_sv at 400 eV": -5.3, "P_h and Ba_sv_GW at 900 eV": -8.4}}, {"distance_Å": 1.0, "all_electrons_eV": 159.2, "VASP_eV": {"P and Ba_sv at 400 eV": 158.6, "P_h and Ba_sv_GW at 900 eV": 154.7}, "error_in_%": {"P and Ba_sv at 400 eV": -0.4, "P_h and Ba_sv_GW at 900 eV": -2.8}}, {"distance_Å": 1.1, "all_electrons_eV": 109.5, "VASP_eV": {"P and Ba_sv at 400 eV": 112.9, "P_h and Ba_sv_GW at 900 eV": 109.0}, "error_in_%": {"P and Ba_sv at 400 eV": 3.2, "P_h and Ba_sv_GW at 900 eV": -0.4}}, {"distance_Å": 1.2, "all_electrons_eV": 74.39, "VASP_eV": {"P and Ba_sv at 400 eV": 78.47, "P_h and Ba_sv_GW at 900 eV": 74.45}, "error_in_%": {"P and Ba_sv at 400 eV": 5.5, "P_h and Ba_sv_GW at 900 eV": 0.1}}, {"distance_Å": 1.3, "all_electrons_eV": 49.52, "VASP_eV": {"P and Ba_sv at 400 eV": 53.35, "P_h and Ba_sv_GW at 900 eV": 49.53}, "error_in_%": {"P and Ba_sv at 400 eV": 7.7, "P_h and Ba_sv_GW at 900 eV": 0.0}}, {"distance_Å": 1.4, "all_electrons_eV": 32.24, "VASP_eV": {"P and Ba_sv at 400 eV": 35.52, "P_h and Ba_sv_GW at 900 eV": 32.21}, "error_in_%": {"P and Ba_sv at 400 eV": 10.2, "P_h and Ba_sv_GW at 900 eV": -0.1}}, {"distance_Å": 1.5, "all_electrons_eV": 20.48, "VASP_eV": {"P and Ba_sv at 400 eV": 23.11, "P_h and Ba_sv_GW at 900 eV": 20.46}, "error_in_%": {"P and Ba_sv at 400 eV": 12.9, "P_h and Ba_sv_GW at 900 eV": -0.1}}, {"distance_Å": 1.6, "all_electrons_eV": 12.56, "VASP_eV": {"P and Ba_sv at 400 eV": 14.61, "P_h and Ba_sv_GW at 900 eV": 12.56}, "error_in_%": {"P and Ba_sv at 400 eV": 16.3, "P_h and Ba_sv_GW at 900 eV": 0.0}}, {"distance_Å": 1.8, "all_electrons_eV": 3.541, "VASP_eV": {"P and Ba_sv at 400 eV": 4.767, "P_h and Ba_sv_GW at 900 eV": 3.59}, "error_in_%": {"P and Ba_sv at 400 eV": 34.6, "P_h and Ba_sv_GW at 900 eV": 1.4}}, {"distance_Å": 2.0, "all_electrons_eV": -0.7, "VASP_eV": {"P and Ba_sv at 400 eV": 0.025, "P_h and Ba_sv_GW at 900 eV": -0.626}}, {"distance_Å": 2.2, "all_electrons_eV": -2.653, "VASP_eV": {"P and Ba_sv at 400 eV": -2.206, "P_h and Ba_sv_GW at 900 eV": -2.567}}]}, "notes_on_the_results": {"doubts": ["At 1.6 Å a coupled-cluster amplitude is over 0.25, so one determinant describes the pair poorly, and MP2 and CCSD(T) are less sure there."]}, "run_times": ["a free atom's levels in PySCF, in r²SCAN and then Hartree–Fock, to choose its frozen core, 2 runs (1 atoms): 3 to 6 s each on 16 vCPUs (AMD EPYC).", "all-electron runs of a free atom in PySCF: a search of its configurations in r²SCAN, and then LDA, PBE0, ωB97M-V, Hartree–Fock, MP2 and CCSD(T), 2 runs (1 atoms): 6 to 113 s each on 16 vCPUs (AMD EPYC).", "all-electron runs of the pair at each distance in PySCF: a search of its configurations in r²SCAN, and then LDA, PBE0, ωB97M-V, Hartree–Fock, MP2 and CCSD(T) (2 atoms): 2,312 s on 32 vCPUs (Intel Xeon).", "a search of the pair's configurations, in all-electron Hartree–Fock in PySCF (2 atoms): 991 s on 16 vCPUs (AMD EPYC).", "all-electron r²SCAN single points without spin in PySCF, of the pair and its atoms (2 atoms): 109 s on 16 vCPUs (AMD EPYC)."]}